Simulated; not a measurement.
{"film": "amorphous Ga–Zn oxide (Ga:Zn = 2:1)", "defect": "one H in an oxygen vacancy", "method": "Plane-wave PAW DFT in VASP 6.6.1, with the potentials In_d, Ga_d_GW, Zn, O and H, at 450 eV, in a periodic amorphous cell of about 72 metal atoms, made self-consistent at the one k-point (¼, ¼, ¼). Each run begins with a rough one in PBEsol, which in a charged cell gives a BRMIX warning, as it starts from neutral atoms. Every run is a single point at a structure that r²SCAN relaxed in our DFT code, in a cell that a learned potential had quenched. A defect's structure is a minimum from a search about one site. It needn't be the lowest there, nor its charge the stable one. The cell has one defect for about 100 O, and a uniform background cancels any charge. Its O are matched to the perfect film's by the least movement, which also names any vacant site, and a distance from the defect is from the nearest of that site and its H. r²SCAN and LAK are meta-GGAs, and HSE06 is a screened hybrid. A hyperfine coupling, as ESR or ENDOR sees it, is between the cell's one unpaired electron and a nucleus, with the atoms at rest, scalar relativity and no spin–orbit coupling. It has an isotropic (Fermi contact) part and a dipolar one, and its principal values include both. The core's polarisation is included for O, and left out for the metals. The nuclear g-factors are 5.586 for ¹H, −0.758 for ¹⁷O, 1.231 for ¹¹⁵In, 1.344 for ⁶⁹Ga and 0.350 for ⁶⁷Zn, from PySCF's table. An atom's spin is that within its own sphere, so the atoms' spins add up to less than one, and H's small sphere holds only about 37% of a neutral H atom's. The spread is the share of the atoms over which the spin lies, by the participation ratio of their spins' sizes. The pattern's standard deviation is that in field of all the ESR lines together, resolved splittings included, from the couplings of all the cell's In, Ga and H, taken as those isotopes, over all directions, at a g of 2 and in a much greater field. It isn't one line's width, and where one nucleus gives most of it, ESR may see separate lines. In, Ga and Zn count as bonded to O within 2.65, 2.35 and 2.5 Å, and to H within 2.45, 2.2 and 2.25, and H to O within 1.3.", "film's_making": "The film is modelled by 8 cubic, periodic and stoichiometric cells of 168 atoms, with no surface and no hydrogen of their own. A learned potential cooled each from a melt, at 10 K/ps from 1,900 to 700 K, at no pressure. r²SCAN relaxed the cells to zero pressure, though a cube keeps a shear stress of about 1 GPa, and aged them: it put a vacancy (neutral, and +2) or a proton at each O, or a hydride beside each metal atom, relaxed, undid that and relaxed again, and kept any form that was over 0.04 eV lower with no O–O or metal–metal bond. A wider search can still find lower ones. A sputtered or ALD film isn't made so, and its structure may differ.", "known_errors": "Such a form is almost never the stable one, and many sites have none. Of about 2,100, 99% lay over the mean of the two neighbouring charges in HSE06, and a neutral H atom by 1.7 to 3.2 eV. In eight small radicals in r²SCAN, each element's largest principal values were on average within 3% of those of PySCF with all electrons. In another, whose spin lies in a p orbital of O, r²SCAN's isotropic part there was 50% too large, and HSE06's 4%. At a Zn with spin in its d shell, the core's term that is left out can exceed the isotropic coupling. In six defects' cells in r²SCAN, four k-points moved the largest isotropic coupling by at most 3%, though in three the gap closed, so a larger cell, which wasn't tried, might not hold the electron so. LAK's and HSE06's values are at r²SCAN's structure, and would differ at their own. No second code has repeated a film.", "lab_check": "Against the largest principal values at ten nuclei, of interstitial Zn in ZnSe, H in CaF₂, muonium in MgO and the radicals ZnH, GaO and InO, HSE06's median miss was 5%, with eight within 30%, which passes our bars of 15% and three quarters. r²SCAN's was 5%, and LAK's 6%. But the only Ga and In among them, in GaO and InO, were 46 and 68% too small in HSE06, 30 and 44% in r²SCAN, and 10 and 12% in LAK. We found no measured coupling of a vacancy, or in a film.", "series": "Hyperfine couplings: single H atoms in oxygen vacancies in amorphous Ga–Zn oxide (Ga:Zn = 2:1)", "cell": {"name": "cell 4, site 160, from a later search", "atoms_with_no_defect": "Ga48 Zn24 O96", "side_Å": 12.8, "film's_density_g/cm³": 5.08}, "charge": "0", "hydrogen_is": "H on metal", "metals_about_the_vacant_site_in_the_perfect_film": "Ga2Zn", "atoms_within_4_Å_of_the_defect_or_described_below,_by_their_numbers_in_this_cell,_xyz_in_Å": "the vacant site: -0.16 -0.12 -0.36; H 167: 0.00 0.00 0.00; Ga 38: 0.74 -1.02 0.97; Ga 5: 0.05 1.43 -1.68; Zn 52: -2.51 -0.51 -0.11; O 110: 2.53 -0.83 0.44; O 142: -0.33 2.72 -0.32; O 157: 0.12 -2.74 0.78; O 101: -2.10 -0.93 1.69; O 122: -2.76 1.21 -0.94; O 97: 0.64 -0.84 2.82; O 158: 1.93 1.61 -2.02; O 79: -2.54 -2.16 -1.02; O 127: 0.46 2.02 2.48; Ga 15: 0.98 2.98 1.05; Ga 23: -2.20 2.80 -0.13; O 90: -0.53 -1.78 -3.54; Ga 33: -1.54 -2.75 -2.43; Zn 53: -1.62 -2.84 1.67; O 115: 2.69 2.46 0.69; O 149: -0.68 2.34 -3.12; Ga 0: 1.40 0.71 3.42; Zn 64: 3.22 -1.66 -1.23; Ga 28: 0.70 -3.92 -0.43; Zn 66: -0.56 4.24 -3.97; Ga 20: 3.01 2.84 -1.09", "about_this_form": ["In r²SCAN this form's highest filled level lies over the conduction edge or within 0.3 eV of it, so in a larger cell the band may take its electrons."], "electrons": "one more than O²⁻, OH⁻, H⁻ and H₂ need", "spin's_spread": {"r²SCAN": 0.025, "LAK": 0.025, "HSE06": 0.022}, "atom_with_the_most_spin_in_its_sphere": {"r²SCAN": "Ga 5", "LAK": "Ga 5", "HSE06": "Ga 5"}, "nuclei,_which_are_any_H_and_the_atoms_with_the_most_spin_or_contact_density": [{"nucleus": "¹H of atom 167", "neighbours_(and_how_many_O_each_metal_has)": "Ga at 1.60 Å (3 O); nearest O at 2.69 and 2.76 Å", "spin_in_s,_p_and_d": {"r²SCAN": "0.005 0.004 0.000", "LAK": "0.002 0.004 0.000", "HSE06": "0.004 0.004 0.000"}, "isotropic_coupling_MHz": {"r²SCAN": 21.0, "LAK": 9.1, "HSE06": 13.7}, "principal_values_MHz": {"r²SCAN": [10.2, 10.7, 42.1], "LAK": [-1.9, -2.4, 31.5], "HSE06": [2.2, 2.8, 36.0]}}, {"nucleus": "⁶⁹Ga of atom 5", "neighbours": "O at 1.86, 1.91 and 1.92 Å; nearest metal Ga at 2.92 Å", "from_the_defect_Å": 2.04, "in_the_perfect_film": "O at 1.79, 1.82, 1.89 and 1.90 Å; nearest metal Ga at 3.06 Å", "moved_from_there_Å": 0.29, "spin_in_s,_p_and_d": {"r²SCAN": "0.199 0.115 -0.002", "LAK": "0.209 0.116 -0.005", "HSE06": "0.211 0.117 0.001"}, "isotropic_coupling_MHz": {"r²SCAN": 3964, "LAK": 4238, "HSE06": 4179}, "principal_values_MHz": {"r²SCAN": [3895, 3897, 4099], "LAK": [4164, 4167, 4385], "HSE06": [4107, 4109, 4321]}}, {"nucleus": "⁶⁹Ga of atom 38", "neighbours": "O at 1.84, 1.86 and 1.87 Å; H at 1.60 Å; nearest metal Zn at 3.06 Å", "from_the_defect_Å": 1.6, "in_the_perfect_film": "O at 1.83, 1.84, 1.85 and 1.87 Å; nearest metal Zn at 3.08 Å", "moved_from_there_Å": 0.06, "spin_in_s,_p_and_d": {"r²SCAN": "0.035 0.032 0.002", "LAK": "0.037 0.034 0.002", "HSE06": "0.036 0.032 0.002"}, "isotropic_coupling_MHz": {"r²SCAN": 700, "LAK": 724, "HSE06": 696}, "principal_values_MHz": {"r²SCAN": [679, 679, 741], "LAK": [702, 702, 767], "HSE06": [675, 675, 737]}}, {"nucleus": "¹⁷O of atom 149", "neighbours_(and_how_many_O_each_metal_has)": "Ga at 1.83 Å (4 O), Ga at 1.86 Å (3 O), Zn at 2.09 Å (5 O)", "from_the_defect_Å": 3.73, "in_the_perfect_film": "Ga at 1.78 Å (4 O), Ga at 1.79 Å (4 O)", "moved_from_there_Å": 0.71, "spin_in_s,_p_and_d": {"r²SCAN": "0.009 0.055 0.000", "LAK": "0.009 0.060 0.000", "HSE06": "0.010 0.055 0.000"}, "isotropic_coupling_MHz": {"r²SCAN": -84, "LAK": -83, "HSE06": -85}, "principal_values_MHz": {"r²SCAN": [-72, -73, -107], "LAK": [-71, -72, -106], "HSE06": [-72, -73, -109]}}, {"nucleus": "¹⁷O of atom 158", "neighbours_(and_how_many_O_each_metal_has)": "Ga at 1.87 Å (4 O), Ga at 1.89 Å (4 O), Ga at 1.92 Å (3 O)", "from_the_defect_Å": 3.18, "in_the_perfect_film": "Ga at 1.88 Å (4 O), Ga at 1.89 Å (4 O), Ga at 1.90 Å (4 O)", "moved_from_there_Å": 0.09, "spin_in_s,_p_and_d": {"r²SCAN": "0.010 0.034 0.000", "LAK": "0.010 0.038 0.000", "HSE06": "0.011 0.034 0.000"}, "isotropic_coupling_MHz": {"r²SCAN": -95, "LAK": -94, "HSE06": -97}, "principal_values_MHz": {"r²SCAN": [-87, -88, -109], "LAK": [-86, -87, -108], "HSE06": [-90, -90, -112]}}, {"nucleus": "⁶⁷Zn of atom 66", "neighbours": "O at 2.04, 2.06, 2.09, 2.16 and 2.19 Å; nearest metal Ga at 2.93 Å", "from_the_defect_Å": 5.68, "in_the_perfect_film": "O at 1.98, 2.00, 2.02 and 2.13 Å; nearest metal Ga at 3.06 Å", "moved_from_there_Å": 0.14, "spin_in_s,_p_and_d": {"r²SCAN": "0.009 0.004 0.002", "LAK": "0.008 0.003 0.002", "HSE06": "0.008 0.004 0.001"}, "isotropic_coupling_MHz": {"r²SCAN": 40.5, "LAK": 35.9, "HSE06": 33.7}, "principal_values_MHz": {"r²SCAN": [39.5, 40.0, 42.1], "LAK": [34.8, 35.3, 37.6], "HSE06": [32.7, 33.1, 35.3]}}, {"nucleus": "⁶⁹Ga of atom 20", "neighbours": "O at 1.82, 1.84, 1.88 and 1.89 Å; nearest metal Ga at 2.94 Å", "from_the_defect_Å": 4.28, "in_the_perfect_film": "O at 1.81, 1.84, 1.88 and 1.90 Å; nearest metal Ga at 2.96 Å", "moved_from_there_Å": 0.03, "spin_in_s,_p_and_d": {"r²SCAN": "0.005 0.004 0.001", "LAK": "0.005 0.004 0.001", "HSE06": "0.004 0.004 0.001"}, "isotropic_coupling_MHz": {"r²SCAN": 102, "LAK": 89, "HSE06": 84}, "principal_values_MHz": {"r²SCAN": [98, 99, 108], "LAK": [86, 86, 96], "HSE06": [81, 81, 90]}}], "ESR_pattern's_standard_deviation_mT": {"whole": {"r²SCAN": 160.9, "LAK": 171.8, "HSE06": 169.3}, "without_the_nucleus_that_adds_most": {"r²SCAN": 28.4, "LAK": 29.2, "HSE06": 28.1}}, "run_times": ["r²SCAN single point with spin, and hyperfine couplings, in VASP (168 atoms): 1,085 s on 16 vCPUs (AMD EPYC).", "LAK single point with spin, and hyperfine couplings, in VASP (168 atoms): 2,450 s on 16 vCPUs (AMD EPYC).", "HSE06 single point with spin, and hyperfine couplings, in VASP (168 atoms): 3,870 s on 32 vCPUs (AMD EPYC)."]}